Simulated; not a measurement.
{"material": "amorphous Nb₆₅La₁₈Bi₁₂Si₅ oxide", "family": "optical oxide films and glasses", "design": {"base": "Nb", "second": "Si", "second_percent": 5, "third": "La", "third_percent": 18, "fourth": "Bi", "fourth_percent": 12}, "nominal_atomic_percent": {"Bi": 3.78, "La": 5.67, "Nb": 20.47, "O": 68.5, "Si": 1.57}, "method": "One cell of this glass, which learned potentials quenched from the melt and DFT then relaxed. One cell's values scatter about the glass's. Springs kept the hot anions from pairing. So fast a quench leaves more disorder than a real glass has, and the composition may really crystallise or unmix. VASP then calculated the cells in r²SCAN+rVV10 at one k-point, without spin. A cell counts as relaxed if no force is over 0.15 eV/Å. A learned potential proposes how the ions follow a strain or a field, and directions in which it slides are pinned. That can leave one cell's modulus a fifth too high. The moduli are Voigt's averages, an upper bound. Neighbours are counted within 1.32 times the cation's usual distance to its three nearest anions, and their means are over the cations. The mean bond length averages each kind of bond's median. The formation energy is from the elements' crystals and molecules, whose runs had their own cutoff and k-meshes, with no correction. The electrons' responses are plain r²SCAN's. The spectrum is of independent electrons on a finer mesh, with the empty bands raised by HSE06's shift. Tauc's line is fitted where α is 30,000 to 200,000 per cm, and no gap is given where it ends well below the cells' lowest transitions. The index is at 633 nm, from ε∞ in a finite field, with that spectrum's dispersion.", "check_against_measurements": {"summary": "Against measurements on dense films and bulk glasses of oxides and oxynitrides, this method's mean error, and its root-mean-square error in a change, were: density 1% low and 5% (45 cases); Young's modulus 18% low and 21% (29 cases); index 1% high and 3% (34 cases); dielectric constant κ 3% low and 37% (76 cases); Tauc gap 13% low and 23% (31 cases, and 1 with no value). Over amorphous materials of all sorts, they were 1% high and 2% for 50 bond lengths, and 1% high and 13% for 53 coordination numbers. No formation energy or thermal conductivity was compared.", "properties": {"density": {"bar": "met", "least_change_taken_as_resolved": "12%"}, "Young's modulus": {"bar": "missed, with an error in a change of 21% (23% among films), against a bar of 11% and 64% for predicting no change", "least_change_taken_as_resolved": "26%"}, "refractive index": {"bar": "missed, with an error in a change of 4.1% among films, against a bar of 3.5% and 19% for predicting no change", "least_change_taken_as_resolved": "7%"}, "dielectric constant κ": {"bar": "missed, with an error in a change of 37% (45% among films), against a bar of 15% and 90% for predicting no change", "least_change_taken_as_resolved": "57%"}, "Tauc gap": {"bar": "missed, with an error in a change of 23%, against a bar of 9% and 39% for predicting no change", "least_change_taken_as_resolved": "26%"}, "mean bond length": {"bar": "missed, with an error in a change of 2.7% among films, against a bar of 2% and 22% for predicting no change", "least_change_taken_as_resolved": "4%"}, "mean coordination number": {"bar": "missed, with an error in a change of 13% (15% among films), against a bar of 10% and 69% for predicting no change", "least_change_taken_as_resolved": "17%"}}}, "atoms_in_the_cell": {"Bi": 3, "La": 6, "Nb": 21, "O": 70, "Si": 2}, "density_g_per_cm3": 5.212, "youngs_modulus_gpa": 72.664, "mean_coordination": 5.938, "mean_bond_length_angstrom": 2.116, "formation_energy_ev_per_atom": -2.938, "static_dielectric_constant": 24.353, "refractive_index": 2.156, "tauc_gap_ev": 4.282, "bulk_modulus_gpa": 72.045, "shear_modulus_gpa": 27.278, "electronic_dielectric_constant": 4.428, "hse06_gap_between_levels_at_gamma_ev": 4.187, "failures": [], "structure_from_the_learned_potential": {"cubic_cell_side_angstrom": 11.378, "positions_angstrom": {"Bi": [[2.501, 7.032, 1.006], [9.892, 5.245, 2.115], [7.516, 10.407, 9.372]], "La": [[1.866, 3.073, 7.864], [9.426, 4.607, 9.308], [1.171, 10.493, 7.161], [7.236, 11.249, 5.542], [6.806, 2.305, 1.284], [3.156, 4.494, 4.637]], "Nb": [[8.042, 8.6, 3.285], [9.267, 0.789, 2.896], [4.778, 8.445, 6.0], [10.406, 8.519, 5.369], [11.26, 7.701, 8.825], [2.848, 6.832, 8.877], [9.939, 1.427, 7.322], [0.576, 9.706, 2.865], [0.846, 2.946, 11.329], [11.128, 10.863, 10.706], [3.852, 1.185, 10.41], [8.284, 7.409, 11.207], [4.839, 9.331, 3.006], [6.823, 2.211, 9.032], [0.556, 2.134, 4.277], [3.176, 0.86, 2.108], [6.237, 5.224, 10.745], [5.531, 5.284, 7.539], [4.461, 11.296, 7.273], [8.184, 3.369, 4.489], [11.137, 5.041, 6.037]], "O": [[4.697, 11.186, 2.809], [2.859, 0.839, 7.461], [0.944, 6.866, 10.047], [2.071, 2.446, 5.342], [9.948, 2.431, 3.763], [3.684, 8.883, 4.524], [10.646, 6.137, 7.797], [7.498, 1.673, 3.537], [6.561, 9.059, 2.178], [4.276, 7.075, 7.366], [8.778, 2.332, 8.708], [1.586, 5.089, 6.333], [8.397, 2.168, 5.941], [8.289, 10.617, 3.45], [0.225, 3.754, 9.829], [6.306, 0.95, 7.777], [3.311, 5.311, 2.343], [8.559, 8.819, 5.308], [9.711, 7.907, 9.935], [7.021, 0.922, 10.418], [9.394, 5.639, 0.117], [4.978, 5.643, 9.373], [4.948, 2.555, 9.585], [1.223, 8.037, 2.481], [6.627, 6.475, 0.619], [11.332, 10.001, 0.977], [11.263, 0.826, 8.492], [3.438, 9.697, 6.879], [1.625, 7.892, 7.82], [11.053, 0.235, 3.222], [6.525, 4.428, 4.661], [5.882, 9.657, 7.046], [10.115, 8.844, 3.38], [8.926, 11.272, 7.264], [2.559, 0.327, 0.462], [9.327, 4.664, 5.148], [7.345, 3.654, 10.673], [10.654, 8.941, 7.206], [10.934, 6.776, 5.143], [3.452, 7.592, 10.428], [6.135, 9.046, 4.576], [0.423, 4.076, 4.307], [2.189, 10.682, 2.842], [2.228, 1.952, 9.889], [10.815, 3.486, 7.134], [8.763, 7.777, 1.634], [9.388, 10.745, 10.303], [5.147, 4.215, 0.732], [8.877, 1.118, 1.197], [2.525, 5.066, 8.923], [11.199, 3.781, 1.228], [3.95, 8.334, 1.751], [2.625, 3.514, 0.533], [4.017, 2.812, 2.722], [6.734, 6.347, 6.447], [7.601, 6.182, 9.696], [8.239, 3.997, 2.486], [7.51, 6.802, 3.85], [4.713, 1.358, 0.736], [0.56, 9.637, 4.929], [4.325, 4.217, 6.729], [1.617, 1.876, 2.704], [0.016, 1.273, 11.304], [4.916, 6.571, 4.76], [11.199, 1.076, 5.823], [0.579, 9.704, 9.477], [6.81, 4.034, 8.079], [4.456, 11.144, 9.404], [7.262, 8.905, 10.803], [4.981, 0.472, 5.633]], "Si": [[3.78, 3.955, 1.572], [6.461, 6.06, 4.83]]}}, "structure_relaxed_by_dft": {"cubic_cell_side_angstrom": 11.349, "positions_angstrom": {"Bi": [[2.447, 6.987, 0.958], [9.909, 5.287, 2.153], [7.396, 10.4, 9.333]], "La": [[1.877, 3.079, 7.854], [9.428, 4.602, 9.311], [1.18, 10.433, 7.114], [7.218, 11.211, 5.525], [6.796, 2.319, 1.294], [3.091, 4.487, 4.608]], "Nb": [[8.007, 8.572, 3.259], [9.248, 0.779, 2.887], [4.776, 8.401, 5.988], [10.404, 8.488, 5.297], [11.226, 7.74, 8.796], [2.832, 6.812, 8.857], [9.893, 1.396, 7.336], [0.582, 9.709, 2.782], [0.867, 2.931, 11.322], [11.055, 10.901, 10.593], [3.831, 1.183, 10.383], [8.255, 7.4, 11.182], [4.789, 9.303, 2.995], [6.787, 2.244, 9.012], [0.56, 2.123, 4.289], [3.213, 0.864, 2.096], [6.218, 5.223, 10.677], [5.478, 5.291, 7.477], [4.458, 11.259, 7.274], [8.183, 3.358, 4.494], [11.095, 5.066, 6.087]], "O": [[4.727, 11.17, 2.806], [2.857, 0.817, 7.504], [0.941, 6.85, 9.992], [2.056, 2.404, 5.392], [9.934, 2.407, 3.784], [3.659, 8.855, 4.538], [10.585, 6.129, 7.741], [7.49, 1.667, 3.531], [6.519, 9.023, 2.165], [4.21, 7.031, 7.309], [8.744, 2.354, 8.674], [1.579, 5.111, 6.356], [8.407, 2.121, 5.939], [8.243, 10.585, 3.409], [0.239, 3.763, 9.834], [6.293, 0.949, 7.761], [3.236, 5.262, 2.299], [8.543, 8.8, 5.26], [9.673, 7.88, 9.887], [7.001, 0.96, 10.396], [9.395, 5.627, 0.133], [4.954, 5.688, 9.312], [4.911, 2.582, 9.554], [1.185, 8.009, 2.422], [6.611, 6.443, 0.614], [11.336, 10.054, 0.926], [11.178, 0.76, 8.567], [3.444, 9.65, 6.889], [1.618, 7.869, 7.77], [11.049, 0.243, 3.22], [6.523, 4.408, 4.717], [5.884, 9.62, 7.04], [10.1, 8.859, 3.332], [8.853, 11.217, 7.313], [2.563, 0.324, 0.454], [9.311, 4.65, 5.181], [7.336, 3.65, 10.639], [10.626, 8.894, 7.143], [10.919, 6.735, 5.051], [3.433, 7.627, 10.386], [6.106, 8.993, 4.551], [0.448, 4.054, 4.31], [2.234, 10.641, 2.813], [2.181, 1.896, 9.853], [10.807, 3.455, 7.131], [8.762, 7.743, 1.639], [9.315, 10.701, 10.273], [5.152, 4.228, 0.718], [8.867, 1.132, 1.192], [2.533, 5.039, 8.948], [11.301, 3.855, 1.274], [3.904, 8.291, 1.756], [2.713, 3.323, 0.537], [4.105, 2.814, 2.741], [6.654, 6.434, 6.4], [7.593, 6.178, 9.662], [8.256, 3.992, 2.53], [7.492, 6.756, 3.808], [4.732, 1.333, 0.723], [0.592, 9.596, 4.883], [4.268, 4.192, 6.71], [1.672, 1.881, 2.754], [11.314, 1.305, 11.318], [4.864, 6.508, 4.682], [11.153, 1.036, 5.86], [0.551, 9.661, 9.423], [6.771, 4.071, 8.077], [4.507, 11.111, 9.406], [7.232, 8.884, 10.817], [4.953, 0.458, 5.619]], "Si": [[3.805, 3.923, 1.57], [6.424, 6.047, 4.788]]}}, "run_times": ["melt and quench on the learned potential PET-MAD-S 1.6 (with VASP's single points, to correct its pressure), 6 runs (98 to 102 atoms): 5,973 to 7,941 s each on 4 vCPUs (AMD EPYC).", "r²SCAN+rVV10 relaxation in VASP, 6 runs (98 to 102 atoms): 466 to 3,952 s each on 16 vCPUs (AMD EPYC, Intel Xeon).", "r²SCAN response to a field in VASP, 4 runs (98 to 102 atoms): 1,937 to 4,848 s each on 16 vCPUs (AMD EPYC, Intel Xeon).", "r²SCAN response to a field in VASP (again, by damped steps, as the Born charges had missed their sum rule), 3 runs (98 to 102 atoms): 4,128 to 6,035 s each on 16 vCPUs (AMD EPYC).", "r²SCAN+rVV10 force constants in VASP, 4 runs (98 to 102 atoms): 423 to 1,045 s each on 16 vCPUs (AMD EPYC).", "r²SCAN+rVV10 elastic constants in VASP, 6 runs (98 to 102 atoms): 1,065 to 1,895 s each on 16 vCPUs (AMD EPYC, Intel Xeon).", "HSE06 levels in VASP, 4 runs (98 to 102 atoms): 321 to 432 s each on 16 vCPUs (AMD EPYC, Intel Xeon).", "r²SCAN optical spectrum in VASP, 4 runs (98 to 102 atoms): 701 to 1,316 s each on 16 vCPUs (AMD EPYC, Intel Xeon)."]}